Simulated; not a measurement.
{"formula": "CaZn2Ti2O7", "space_group": "Imm2", "property": "refractive index and optical absorption", "method": {"name": "r²SCAN by independent particles, moved to HSE06's gap, without excitons, local fields, phonons or spin–orbit coupling", "program": "dft", "known_error": "In our tests on 54 crystals with direct gaps over 1.2 eV, it missed the refractive index measured below the gap by 3% on average, while Abbe numbers were about a quarter too high, and absorption near the edge was often only half the measured."}, "notes": ["The onsets share the error of HSE06's gap. In our tests on 35 oxides of early transition metals to which it gave over 4 eV, HSE06's gap was always wider than the measured one, mostly an edge of absorption, by 1.0 eV on average.", "Coordinates of k are in the reciprocal axes of the conventional cell.", "The remaining notes are on the crystal's structure and ground state.", "In a wide-gap oxide of Ti, V, Nb, Ta, Mo or W, the gap in r²SCAN is typically 0 to 15% below the measured edge of absorption, by our tests."], "structure": {"cell": {"a": 3.569, "b": 16.103, "c": 4.915}, "sites": [["Ca", "2a", 0, 0, 0], ["Zn", "4d", 0, 0.2799, 0.4422], ["Ti", "4d", 0, 0.389, 0.939], ["O", "2b", 0, 0.5, 0.8087], ["O", "4d", 0, 0.1166, 0.3151], ["O", "4d", 0, 0.2665, 0.8498], ["O", "4d", 0, 0.3985, 0.3032]], "relaxed_in": "r²SCAN", "starting_structure": "a calculated one from the Alexandria database"}, "values": {"refractive_index_at_long_wavelengths": 2.04, "electronic_permittivity": 4.14, "refractive_index_at_589_nm": 2.09, "refractive_index_at_589_nm_by_polarisation": {"along a": 2.14, "along b": 2.06, "along c": 2.06}, "birefringence_at_long_wavelengths": 0.072, "birefringence_at_589_nm": 0.083, "abbe_number": 29, "onset_of_direct_absorption_at_1_per_μm_eV": 4.85, "onset_above_band_gap_eV": 0.54, "onset_of_direct_absorption_at_10_per_μm_eV": 4.96, "direct_absorption_at_589_nm_per_μm": 0, "efficiency_of_an_ideal_solar_cell_0.5_μm_thick_by_direct_absorption_percent": 0.0}, "ground_state": {"method": "r²SCAN", "program": "dft", "energy_above_hull_meV_per_atom": 58, "magnetic_order": "none"}, "notes_on_the_results": {"notes": ["Every transition is moved up by 1.32 eV, which makes the least direct gap 4.85 eV, as in HSE06. The band gap in HSE06 is 4.31 eV, and without phonons nothing is absorbed between the two.", "The transition across r²SCAN's least direct gap, at a point near k = (0, 1, 0.3), is weak: its Kane energy 2|p|²/m is 0.62 eV, as a mean over polarisations (1.9 along a, 0.00 along b and 0.00 along c). The first transition at that point whose mean Kane energy is 1 eV or more lies 1.91 eV higher.", "Some polarisation reaches 1 per μm at 4.85 eV, and at 5.21 eV all of them do, a spread of 0.36 eV. By axis, it is first reached at 4.85 eV along a, 4.95 eV along b and 5.21 eV along c.", "Up to 12 eV, the mean ε₂, smoothed, has peaks of 3.1 at 5.3 eV, 5.0 at 6.6 eV, 5.7 at 7.7 eV and 5.2 at 9.3 eV."]}, "run_times": {"this_property": ["HSE06 single point with band energies (12 atoms, 48 k-points, bands at 6 k-points): 25 s on 16 vCPUs (AMD EPYC).", "r²SCAN single point with independent-particle optics, 2 runs (12 atoms, 120 k-points): 28 s (1 k-point for the optics, 35 empty bands) and 2.5 min (48 empty bands) on 4 vCPUs (AMD EPYC).", "Together these used 19 vCPU-minutes."]}}